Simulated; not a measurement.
{"formula": "NiSb3", "space_group": "Im-3", "property": "Bader charges", "method": {"name": "r²SCAN, with Bader's analysis of the density", "program": "our DFT code", "known_error": "In our tests on over 100 crystals, our DFT code's and VASP's mean charges of an element differed by 0.01 e in the median, and by about 0.3 e at most, in perchlorates, where our DFT code's match a calculation with all the electrons."}, "notes": ["A Bader charge is not an oxidation state: in a salt it's usually smaller, and in an alloy it also counts how the atoms share the space.", "Our own script averages the atoms' charges, and gives any maximum of the density on a bond between two like atoms of a non-metal or metalloid to those atoms.", "Electrons between the atoms, as in an electride, count as an atom's unless the density has a maximum there.", "The values leave out spin–orbit coupling."], "structure": {"cell": {"a": 9.187}, "sites": [["Ni", "8c", 0.25, 0.25, 0.25], ["Sb", "24g", 0, 0.1585, 0.3373]], "relaxed_in": "r²SCAN", "starting_structure": "a calculated one from the Materials Project"}, "values": {"mean_charges_e": {"Ni": -0.24, "Sb": 0.08}, "mean_basin_volumes_Å3": {"Ni": 14.2, "Sb": 27.4}}, "ground_state": {"method": "r²SCAN", "program": "our DFT code", "energy_above_hull_meV_per_atom": 15, "magnetic_order": "none"}, "run_times": {"this_property": ["Our DFT code, r²SCAN single point with Bader charges (16 atoms, 256 k-points): 46 s on 4 vCPUs (Intel Xeon)."]}}